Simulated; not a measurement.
{"title": "Infrared bands before and after a step. GeH₃CH₃(g) → GeH₂CH₃* + H*, at the two atoms of one dimer (bare Si and bare Si) on Si(001)-2×1", "sort": "dissociative adsorption", "process": "epitaxy on Si from the vapour, or its doping, pretreatment or contamination", "equation": "GeH₃CH₃(g) → GeH₂CH₃* + H*", "surface": "Si(001)-2×1: rows of dimers, eight to a cell. It is clean. The site is the two atoms of one dimer (Si and Si), which are bare. In the equation, * marks a group on the surface.", "molecules": ["methylgermane"], "series": [{"series": "dissociative adsorption, as the reaction changes (crystal: Si; face: (001)-2×1; cover of the other sites: none; at the two atoms of one dimer (bare Si and bare Si))", "what_changes": "the reaction", "here": "GeH₃CH₃(g) → GeH₂CH₃* + H*"}, {"series": "dissociative adsorption, as the crystal changes (reaction: GeH₃CH₃(g) → GeH₂CH₃* + H*; face: (001)-2×1; cover of the other sites: none; site: the two atoms of one dimer)", "what_changes": "the crystal", "here": "Si, at the two atoms of one dimer (bare Si and bare Si)"}, {"series": "dissociative adsorption, as the face changes (reaction: GeH₃CH₃(g) → GeH₂CH₃* + H*; crystal: Si; cover of the other sites: none)", "what_changes": "the face", "here": "(001)-2×1, at the two atoms of one dimer (bare Si and bare Si)"}, {"series": "dissociative adsorption, as the cover of the other sites changes (reaction: GeH₃CH₃(g) → GeH₂CH₃* + H*; crystal: Si; face: (001)-2×1; at the two atoms of one dimer (bare Si and bare Si))", "what_changes": "the cover of the other sites", "here": "none"}, {"series": "dissociative adsorption, as the site changes (reaction: GeH₃CH₃(g) → GeH₂CH₃* + H*; crystal: Si; face: (001)-2×1; cover of the other sites: none)", "what_changes": "the site", "here": "at the two atoms of one dimer (bare Si and bare Si)"}], "method": {"structures": "The slab has 7 atomic layers, and was built at the bulk's r²SCAN+rVV10 lattice constants. Its lowest two layers are held, as is the underside's ending of H. The top's reconstruction and cover were chosen, and weren't tested against others. A learned potential (or in a few steps a rule) proposed the step's product, and r²SCAN+rVV10 in our DFT code relaxed it and the surface before the step. Lower forms may exist. The periodic cell is 15.37 by 15.37 Å at 90°, with about 10 Å of vacuum along z. For this record each method relaxed all but the 64 held atoms again, in that same cell, by our quasi-Newton optimiser on VASP's forces, to 0.015 eV/Å unless a doubt says otherwise.", "dft": "Plane-wave PAW DFT in VASP 6.6.1, with a cutoff of 520 eV, the single k-point (0.25, 0.25), Gaussian smearing of 0.02 eV, a dipole correction, and no spin unless a note says so. A value is r²SCAN+rVV10's unless it names another method.", "vibrations": "Each method's force constants are from central differences of its forces, at ±0.03 Å, or ±0.015 Å for an H on C, N, O, F or another H. Only the atoms whose positions are listed move: the added and the reacting groups, some other groups whose bond to H the step stretches, shortens or turns, and some of the atoms that hold them. The others are held in place, and atoms that a translation of the slab relates share their constants.", "bands": "A band gathers nearby modes with one assignment, and gives their summed intensity and their mean wavenumber, weighted by the intensities of r²SCAN+rVV10's modes. Another method's modes, and those with every moving H replaced by D, are matched by overlap, and left out where that is poor. Modes under 300 cm⁻¹ aren't given, nor the slab's own, nor most that are dark because like groups move out of phase. A band's coupling is the kinetic energy that the held neighbours would have as free masses, as a share of its own. It's stated from 4%, where the band is less sure, and the band is left out from 8%, or from 30% for a ligand's own motion. Some that are given still lie among the slab's own phonons, and would mix with them.", "assignments": "Our code makes the assignments, by each bond's share of the potential energy and the bends' kinetic energies. Shares are rough for bends, and for bonds in a ring or a bridge, so a name with a share under half is unsure too. “On” lists a group's bonded neighbours, and a dash says nothing of a bond's order. Symmetric and antisymmetric compare a bridge's bonds to like atoms, and otherwise the like bonds of the atom that is named first. A force constant is the Cartesian one between the bond's two atoms, along the bond, and not a valence one.", "intensities": "An intensity is the usual double-harmonic one, per mole of cells, for only the named directions of the field. The normal one is from the slope of the whole cell's dipole, so it includes the slab's screening, and is that for a field in the vacuum. That slope is found from the forces in fields of ±0.1 V/Å. The in-plane one sums both directions, from PBEsol's Born charges by perturbation theory, with no dipole correction. These are rough on so few k-points, and what their sum misses zero by is taken off the slab's own heavy atoms. ", "anharmonicity": "“With anharmonicity” is an estimate for stretches of H, which takes each bond as a Morse oscillator whose exponent is from DFT's forces at ±0.06 Å, with one exponent for all of a carbon's H. It's rough for hydrogen-bonded groups."}, "known_errors": ["Against 31 measured bands of groups on semiconductors, r²SCAN+rVV10's wavenumbers (with anharmonicity for stretches of H, and otherwise harmonic) are a median 0.6% off, or 12 cm⁻¹, with 12 too high. 30 are within 6%, and the worst is 7% off. Of 23 differences of 20 cm⁻¹ or more between like bands, 23 have the right sign, and their median error is 30%. That passed our marks, which were a median of 2.5%, nine in ten within 6%, four signs in five, and differences to 50%.", "Intensities weren't checked on surfaces. In 21 measured bands of 8 small gases, r²SCAN+rVV10's are a median 18% off, and lie between 0.7 and 1.6 times the measured ones, which are themselves unsure by 10 to 20%.", "On 10 structures, letting one more shell of atoms move moved the bands above 1200 cm⁻¹ by a median of under 0.1% (at most 0.9%), and moved or split the lower ones by a median 0.7% (at most 7.4%). The former's intensities of over 10 km/mol changed by a median of under 1% (at most 87%).", "On 10 structures, a cutoff of 800 eV with finer grids (or on a metal a finer k-mesh and semicore shells) moved the bands above 1200 cm⁻¹ by a median 0.4% (at most 0.9%), and moved or split the lower ones by a median 0.2% (at most 2.1%). The former's intensities of over 10 km/mol changed by a median 3% (at most 25%).", "Wavenumbers are unscaled, and are for this one structure at rest, with its periodic images moving in phase. Overtones, Fermi resonances, line widths, temperature, other conformers and sites, and coupling to groups that are held are all left out."], "after_the_step": {"moving_atoms": "GeSi₂CH₆", "modes_given": "18 of 30", "bands": [{"assignment": "antisymmetric C–H stretch of CH₃ on Ge", "at": "C146", "modes": 2, "harmonic_per_cm": {"r²SCAN+rVV10": 3123, "rev-vdW-DF2": 3032, "PBEsol": 3057}, "range_per_cm": [3118, 3128], "with_anharmonicity_per_cm": 2995, "harmonic_with_D_per_cm": 2313, "normal_intensity_km_per_mol": {"r²SCAN+rVV10": 2.9, "rev-vdW-DF2": 2.8, "PBEsol": 1.2}, "in_plane_intensity_km_per_mol": {"PBEsol": 3.1}, "bond_Å": {"r²SCAN+rVV10": 1.091, "rev-vdW-DF2": 1.101, "PBEsol": 1.101}, "force_constant_eV_per_Å2": 30.8}, {"assignment": "symmetric C–H stretch of CH₃ on Ge", "at": "C146", "modes": 1, "harmonic_per_cm": {"r²SCAN+rVV10": 3026, "rev-vdW-DF2": 2941, "PBEsol": 2959}, "with_anharmonicity_per_cm": 2898, "harmonic_with_D_per_cm": 2169, "normal_intensity_km_per_mol": {"r²SCAN+rVV10": 0.0, "rev-vdW-DF2": 0.0, "PBEsol": 0.0}, "in_plane_intensity_km_per_mol": {"PBEsol": 5.3}, "bond_Å": {"r²SCAN+rVV10": 1.091, "rev-vdW-DF2": 1.101, "PBEsol": 1.102}, "force_constant_eV_per_Å2": 30.8}, {"assignment": "Si–H stretch of SiH on three Si", "at": "Si12", "modes": 1, "harmonic_per_cm": {"r²SCAN+rVV10": 2157, "rev-vdW-DF2": 2075, "PBEsol": 2087}, "with_anharmonicity_per_cm": 2077, "harmonic_with_D_per_cm": 1551, "normal_intensity_km_per_mol": {"r²SCAN+rVV10": 12, "rev-vdW-DF2": 12, "PBEsol": 10}, "in_plane_intensity_km_per_mol": {"PBEsol": 14}, "bond_Å": {"r²SCAN+rVV10": 1.493, "rev-vdW-DF2": 1.507, "PBEsol": 1.508}, "force_constant_eV_per_Å2": 16.1}, {"assignment": "Ge–H stretch of GeH₂ on C and Si", "at": "Ge145", "modes": 1, "harmonic_per_cm": {"r²SCAN+rVV10": 2126, "rev-vdW-DF2": 2043, "PBEsol": 2067}, "with_anharmonicity_per_cm": 2048, "harmonic_with_D_per_cm": 1514, "normal_intensity_km_per_mol": {"r²SCAN+rVV10": 32, "rev-vdW-DF2": 32, "PBEsol": 24}, "in_plane_intensity_km_per_mol": {"PBEsol": 70}, "bond_Å": {"r²SCAN+rVV10": 1.531, "rev-vdW-DF2": 1.545, "PBEsol": 1.539}, "force_constant_eV_per_Å2": 15.5}, {"assignment": "Ge–H stretch of GeH₂ on C and Si", "at": "Ge145", "modes": 1, "harmonic_per_cm": {"r²SCAN+rVV10": 2089, "rev-vdW-DF2": 2001, "PBEsol": 2036}, "with_anharmonicity_per_cm": 2009, "harmonic_with_D_per_cm": 1485, "normal_intensity_km_per_mol": {"r²SCAN+rVV10": 0.6, "rev-vdW-DF2": 0.8, "PBEsol": 1.7}, "in_plane_intensity_km_per_mol": {"PBEsol": 220}, "bond_Å": {"r²SCAN+rVV10": 1.537, "rev-vdW-DF2": 1.552, "PBEsol": 1.544}, "force_constant_eV_per_Å2": 14.9}, {"assignment": "antisymmetric deformation of CH₃ on Ge", "at": "C146", "modes": 2, "harmonic_per_cm": {"r²SCAN+rVV10": 1445, "rev-vdW-DF2": 1405, "PBEsol": 1381}, "harmonic_with_D_per_cm": 1044, "normal_intensity_km_per_mol": {"r²SCAN+rVV10": 4.2, "rev-vdW-DF2": 4.0, "PBEsol": 4.6}, "in_plane_intensity_km_per_mol": {"PBEsol": 35}}, {"assignment": "umbrella of CH₃ on Ge", "at": "C146", "modes": 1, "harmonic_per_cm": {"r²SCAN+rVV10": 1246, "rev-vdW-DF2": 1216, "PBEsol": 1195}, "harmonic_with_D_per_cm": 967, "normal_intensity_km_per_mol": {"r²SCAN+rVV10": 0.0, "rev-vdW-DF2": 0.1, "PBEsol": 0.0}, "in_plane_intensity_km_per_mol": {"PBEsol": 1.3}}, {"assignment": "rock of CH₃ on Ge", "at": "C146", "share_percent": 57, "mixed_with": "scissor of GeH₂ on C and Si (28%)", "modes": 1, "harmonic_per_cm": {"r²SCAN+rVV10": 872, "rev-vdW-DF2": 845, "PBEsol": 839}, "harmonic_with_D_per_cm": 663, "normal_intensity_km_per_mol": {"r²SCAN+rVV10": 1.9, "rev-vdW-DF2": 2.1, "PBEsol": 1.6}, "in_plane_intensity_km_per_mol": {"PBEsol": 43}}, {"assignment": "scissor of GeH₂ on C and Si", "at": "Ge145", "share_percent": 50, "mixed_with": "rock of CH₃ on Ge (40%)", "modes": 1, "harmonic_per_cm": {"r²SCAN+rVV10": 866, "rev-vdW-DF2": 836, "PBEsol": 833}, "normal_intensity_km_per_mol": {"r²SCAN+rVV10": 0.5, "rev-vdW-DF2": 0.1, "PBEsol": 0.5}, "in_plane_intensity_km_per_mol": {"PBEsol": 59}}, {"assignment": "rock of CH₃ on Ge", "at": "C146", "share_percent": 68, "mixed_with": "scissor of GeH₂ on C and Si (17%)", "modes": 1, "harmonic_per_cm": {"r²SCAN+rVV10": 821, "rev-vdW-DF2": 796, "PBEsol": 786}, "normal_intensity_km_per_mol": {"r²SCAN+rVV10": 57, "rev-vdW-DF2": 51, "PBEsol": 56}, "in_plane_intensity_km_per_mol": {"PBEsol": 140}}, {"assignment": "wag of GeH₂ on C and Si", "at": "Ge145", "share_percent": 72, "mixed_with": "rock of CH₃ on Ge (18%)", "modes": 1, "harmonic_per_cm": {"r²SCAN+rVV10": 646, "rev-vdW-DF2": 623, "PBEsol": 623}, "harmonic_with_D_per_cm": 463, "normal_intensity_km_per_mol": {"r²SCAN+rVV10": 20, "rev-vdW-DF2": 21, "PBEsol": 15}, "in_plane_intensity_km_per_mol": {"PBEsol": 35}}, {"assignment": "bend of SiH on three Si", "at": "Si12", "modes": 2, "harmonic_per_cm": {"r²SCAN+rVV10": 618, "rev-vdW-DF2": 592, "PBEsol": 581}, "harmonic_with_D_per_cm": 463, "normal_intensity_km_per_mol": {"r²SCAN+rVV10": 0.6, "rev-vdW-DF2": 0.5, "PBEsol": 0.4}, "in_plane_intensity_km_per_mol": {"PBEsol": 510}}, {"assignment": "Ge–C stretch of CH₃ on Ge", "at": "C146", "share_percent": 46, "mixed_with": "twist of GeH₂ on C and Si (38%)", "modes": 2, "harmonic_per_cm": {"r²SCAN+rVV10": 589, "rev-vdW-DF2": 567, "PBEsol": 573}, "range_per_cm": [586, 590], "normal_intensity_km_per_mol": {"r²SCAN+rVV10": 8.6, "rev-vdW-DF2": 7.9, "PBEsol": 12}, "in_plane_intensity_km_per_mol": {"PBEsol": 33}, "bond_Å": {"r²SCAN+rVV10": 1.954, "rev-vdW-DF2": 1.967, "PBEsol": 1.95}, "force_constant_eV_per_Å2": 12.4}, {"assignment": "Si–Ge stretch of GeH₂ on C and Si", "at": "Ge145", "share_percent": 30, "mixed_with": "motion of the slab's own bonds (46%); rock of GeH₂ on C and Si (21%)", "coupling_percent": 7, "modes": 1, "harmonic_per_cm": {"r²SCAN+rVV10": 403, "rev-vdW-DF2": 389, "PBEsol": 392}, "normal_intensity_km_per_mol": {"r²SCAN+rVV10": 0.2, "rev-vdW-DF2": 0.1, "PBEsol": 0.1}, "in_plane_intensity_km_per_mol": {"PBEsol": 2.0}, "bond_Å": {"r²SCAN+rVV10": 2.382, "rev-vdW-DF2": 2.396, "PBEsol": 2.385}, "force_constant_eV_per_Å2": 8.3}], "agreement": "rev-vdW-DF2's wavenumbers lie a mean 3.4% below r²SCAN+rVV10's, and it agrees on the order of 12 of 12 pairs of bands 20 to 200 cm⁻¹ apart. PBEsol's wavenumbers lie a mean 3.4% below r²SCAN+rVV10's, and it agrees on the order of 12 of 12 pairs of bands 20 to 200 cm⁻¹ apart.", "positions_Å": "Si11 8.45 7.68 13.76; Si12 10.85 7.68 13.73; Ge145 7.31 7.54 15.85; C146 7.21 5.68 16.43; H147 6.72 5.63 17.41; H148 6.62 5.10 15.72; H149 8.21 5.25 16.51; H150 11.36 7.68 15.13; H151 5.89 8.09 15.62; H152 8.00 8.42 16.90"}, "difference_spectrum": {"about": "r²SCAN+rVV10's harmonic spectrum of the moving groups alone, after the step less before, for a field along the normal, with Gaussian lines 20 cm⁻¹ wide at half height. These are its largest peaks above 950 cm⁻¹ that come from the bands given, each as the km/mol of one line of the same height. A band that only shifts makes a loss beside a gain, though one of the two can be too low or too weak to be listed. Gases aren't included. Nor are any groups that were held, whose intensities can change by as much or more, as an adsorbate screens or turns them.", "peaks": [{"per_cm": 3119, "gain": 2.6, "mostly": "antisymmetric C–H stretch of CH₃ on Ge"}, {"per_cm": 2157, "gain": 12, "mostly": "Si–H stretch of SiH on three Si"}, {"per_cm": 2126, "gain": 32, "mostly": "Ge–H stretch of GeH₂ on C and Si"}, {"per_cm": 1447, "gain": 4.2, "mostly": "antisymmetric deformation of CH₃ on Ge"}]}, "notes": ["No bands were calculated before the step, where the reacting site has only bare atoms."], "run_times": ["r²SCAN+rVV10 relaxation in VASP, after a rough warm-up in PBEsol (152 atoms): 1,138 s on 32 vCPUs (AMD EPYC).", "r²SCAN+rVV10 force constants and dipole derivatives by finite differences in VASP, after a rough warm-up in PBEsol, 3 runs (152 atoms): 5,337 to 21,244 s each on 32 vCPUs (AMD EPYC, Intel Xeon).", "r²SCAN+rVV10 forces in two fields along the normal in VASP, after a rough warm-up in PBEsol (152 atoms): 1,589 s on 32 vCPUs (Intel Xeon).", "rev-vdW-DF2 relaxation in VASP, after a rough warm-up in PBEsol (152 atoms): 1,336 s on 16 vCPUs (AMD EPYC).", "rev-vdW-DF2 force constants and dipole derivatives by finite differences in VASP, after a rough warm-up in PBEsol, 2 runs (152 atoms): 12,726 to 13,442 s each on 16 vCPUs (AMD EPYC).", "rev-vdW-DF2 forces in two fields along the normal in VASP, after a rough warm-up in PBEsol (152 atoms): 1,030 s on 16 vCPUs (AMD EPYC).", "PBEsol relaxation in VASP, after a rough warm-up in PBEsol (152 atoms): 1,210 s on 16 vCPUs (AMD EPYC).", "PBEsol force constants and dipole derivatives by finite differences in VASP, after a rough warm-up in PBEsol, 2 runs (152 atoms): 7,580 to 7,880 s each on 16 vCPUs (AMD EPYC).", "PBEsol Born charges by perturbation theory in VASP, after a rough warm-up in PBEsol (152 atoms): 3,630 s on 16 vCPUs (AMD EPYC).", "PBEsol forces in two fields along the normal in VASP, after a rough warm-up in PBEsol (152 atoms): 677 s on 16 vCPUs (AMD EPYC)."]}